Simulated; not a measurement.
{"material": "amorphous SiO₂/largely crystalline HfO₂ with an oxide layer of 50% Ga and 50% Yb", "family": "dipole layers between amorphous silica and largely crystalline hafnia", "design": {"dopant": "Ga", "codopant": "Yb", "share": 50}, "added_cations_1e14_per_cm2": {"Ga": 3.63, "Yb": 3.63}, "method": "Learned potentials made this structure. NEP89 quenched the two films, and PET-MAD relaxed them, and then, with every mass set to 25 u, melted the middle of the stack at 5000 K, held it at 3200 K for 4.5 ps, cooled it to 1400 K in 9 ps and then to 100 K, and relaxed it. r²SCAN in VASP at 420 eV (PAW, Γ point, dipole correction) then relaxed it for up to 12 steps, towards 0.12 eV/Å. Atoms tagged 0 stayed where the potentials put them, and those tagged 2 moved as one body. A threshold shift is the vacuum step of a blank, which is the same stack with a layer of HfO₂, less this stack's. The learned potential is poor for open 4f shells, so it melted Lu in place of Yb, and only the DFT relaxation tells the two apart. There Yb is trivalent, with its 4f electrons held in the core, so their levels are left out of the gap. Our DFT code has no PAW file of Eu, Gd or Yb with 4f in the core, so VASP calculated these cells. The undoped ones are our DFT code's.", "check_against_measurements": "This method missed its check: for six elements, differences between mean shifts were 0.32 V off, where 0.25 was allowed and predicting no change gives 0.44. That supports a large change's direction, and not its size. The other quantities are unchecked. No measured shift was compared for Ga. No measured shift was compared for Yb.", "limits": "There is no silicon channel, gate metal or fixed charge, and the layer was put at the interface by hand. The potentials have no explicit long-range electrostatics. PET-MAD's energies favour large dipoles more than r²SCAN's do, so it probably exaggerates differences between layers. The slab's free faces can set its gap. The melt's height is fixed by an assumed volume for each oxide, which the added thickness mostly repeats.", "note": "This is one small glass. Its step scatters from glass to glass by 0.6 to 1.2 V, depending on the layer, so only the mean of many is a prediction. A state's shares are of its weight inside VASP's PAW spheres, and another division would give other shares.", "zero_of_the_shifts": "The blank only adds HfO₂ to HfO₂, which should shift nothing, yet its vacuum step lies 0.26 ± 0.05 V from that of the stack with no layer, for an unknown cause. So the zero of these shifts is unsure by about that much, and those from the blank were mostly more negative than the measured ones.", "threshold_shift_of_all_cells_V": {"mean": 0.029, "standard_error": 0.077, "cells": 128, "mean_from_the_stack_with_no_layer": 0.294}, "r2SCAN": {"vacuum_step_hafnia_less_silica_eV": -2.68, "slab_gap_eV": 3.237, "highest_filled_state_shares": {"O": 0.97, "Si": 0.0, "Hf": 0.0, "Yb": 0.02, "Ga": 0.0}, "lowest_empty_state_shares": {"O": 0.14, "Si": 0.0, "Hf": 0.85, "Yb": 0.0, "Ga": 0.0}, "threshold_shift_V": 1.673, "largest_force_left_eV_per_angstrom": 0.195, "dopants": {"Ga": {"effective_coordination_number": 3.95, "oxygen_bond_angstrom": 1.868, "share_of_its_oxygens_on_Si": 0.5, "share_of_its_oxygens_on_Hf": 0.5}, "Yb": {"effective_coordination_number": 4.6, "oxygen_bond_angstrom": 2.168, "share_of_its_oxygens_on_Si": 0.73, "share_of_its_oxygens_on_Hf": 0.27}}, "Si_O_Si_bridges": 37, "oxygens_on_one_Si": 22, "O_O_bonds": 0}, "structure_from_the_learned_potentials": {"cell_angstrom": [10.5, 10.5, 29.0], "elements": "O Si O Si O O O O O O Si O Si O O O O Si O Si O O O Si O O Si O O O O Si Si Si O O Si O Si O O O O O O O Si Si Si O Si O Si Si O Si O O O O Si O Si Si O O O O O O Si O O Hf O O Hf Hf Hf Hf O Hf O O Hf O Hf Hf Hf Hf O Hf O O O Hf O O Hf Hf O O O O O O O O O O O Hf Hf O O O O O Hf O Hf Hf O Hf Hf O O O Hf O O O O O O O Hf O O O O O O O Yb Yb O Ga O O O O Ga O O Yb Ga O O Ga O Yb O O", "tags": "01110011101001001010010001100110000011100011000111010000011110111111101121121222211212222111122112211222212212121121222121121112222112111112121111111111111111111111", "positions_angstrom": [[3.092, 1.121, 7.707], [0.418, 0.903, 15.264], [5.047, 6.228, 10.081], [8.313, 8.743, 10.772], [2.183, 6.984, 5.916], [3.866, 6.94, 7.956], [1.901, 2.438, 9.505], [2.674, 5.179, 10.057], [2.073, 0.731, 12.186], [9.058, 6.115, 8.625], [2.175, 9.905, 11.341], [5.565, 9.463, 7.548], [1.804, 0.98, 8.672], [0.265, 6.163, 10.722], [3.583, 2.873, 5.893], [0.832, 9.074, 6.554], [9.787, 3.538, 10.224], [8.568, 6.41, 7.114], [2.024, 10.26, 9.726], [7.041, 9.083, 8.11], [3.903, 4.361, 8.19], [9.589, 8.319, 9.831], [1.005, 6.893, 8.227], [4.42, 4.039, 6.676], [9.868, 6.897, 6.225], [1.125, 8.705, 11.659], [8.388, 1.188, 11.906], [9.535, 0.22, 5.546], [8.294, 2.97, 8.175], [1.401, 3.606, 11.813], [3.611, 9.133, 11.796], [8.001, 0.454, 6.079], [0.483, 0.132, 6.281], [3.167, 1.306, 6.102], [6.786, 10.088, 5.341], [8.024, 4.979, 6.492], [5.202, 3.194, 16.035], [6.738, 10.07, 14.69], [10.31, 3.634, 16.209], [7.524, 7.674, 7.356], [7.779, 2.079, 5.9], [0.487, 0.898, 7.728], [7.09, 8.97, 9.706], [7.79, 7.603, 11.812], [7.997, 10.326, 7.608], [5.934, 3.531, 6.882], [3.774, 6.914, 6.312], [8.238, 3.242, 9.789], [6.307, 1.031, 14.226], [0.069, 2.489, 15.08], [7.532, 3.424, 6.824], [3.543, 8.665, 14.573], [3.947, 5.738, 9.063], [5.308, 9.598, 5.951], [4.627, 8.132, 5.6], [0.841, 7.464, 6.703], [4.285, 0.281, 5.534], [7.829, 1.828, 10.525], [9.622, 4.438, 12.751], [9.837, 1.871, 12.22], [10.301, 3.359, 11.737], [4.343, 5.45, 5.848], [10.274, 6.888, 9.373], [3.786, 8.128, 13.049], [7.323, 4.414, 10.366], [5.051, 4.783, 19.182], [7.433, 1.562, 13.166], [3.817, 3.148, 11.39], [6.305, 2.017, 15.63], [1.712, 0.873, 5.469], [2.524, 3.562, 10.544], [8.522, 10.076, 11.686], [3.765, 3.048, 21.652], [6.484, 1.277, 18.15], [7.433, 6.475, 18.136], [8.966, 8.294, 23.607], [1.171, 1.242, 18.436], [10.262, 3.043, 23.235], [2.351, 8.296, 22.134], [5.014, 3.044, 23.237], [6.486, 10.044, 21.845], [1.28, 4.89, 18.355], [5.272, 7.435, 13.136], [9.015, 6.543, 21.649], [9.038, 10.182, 19.577], [8.965, 1.296, 23.607], [10.262, 6.543, 23.235], [10.264, 10.042, 23.236], [7.599, 1.294, 22.131], [1.454, 8.216, 18.161], [2.685, 8.31, 19.92], [3.868, 2.971, 19.445], [5.125, 1.265, 19.649], [9.014, 10.042, 21.65], [3.716, 8.296, 23.61], [6.763, 8.397, 17.438], [2.638, 4.785, 20.02], [3.716, 4.8, 23.611], [2.35, 4.797, 22.135], [3.984, 6.509, 19.574], [2.249, 3.012, 18.244], [0.907, 4.794, 23.657], [3.716, 1.297, 23.61], [8.966, 4.795, 23.608], [1.237, 6.546, 21.846], [0.049, 6.816, 18.392], [9.016, 3.044, 21.649], [6.159, 8.293, 23.655], [2.655, 1.114, 19.911], [6.488, 3.043, 21.846], [9.364, 7.294, 14.183], [5.014, 10.043, 23.236], [8.788, 5.414, 14.155], [5.189, 8.051, 19.156], [6.158, 1.293, 23.658], [7.864, 10.27, 17.969], [1.237, 3.044, 21.848], [1.237, 10.046, 21.847], [7.6, 4.794, 22.132], [7.752, 1.343, 19.978], [2.349, 1.295, 22.135], [8.924, 6.436, 19.539], [8.181, 8.326, 19.94], [7.599, 8.294, 22.132], [4.096, 9.936, 19.314], [10.252, 1.46, 19.772], [2.737, 9.937, 17.672], [3.765, 10.045, 21.651], [5.013, 6.543, 23.235], [6.486, 6.543, 21.844], [3.766, 6.546, 21.651], [7.768, 4.781, 20.036], [6.868, 5.603, 13.745], [0.908, 8.294, 23.659], [8.354, 8.378, 16.242], [7.469, 3.125, 18.121], [9.001, 3.099, 19.504], [5.877, 7.484, 15.907], [2.68, 6.467, 18.02], [0.908, 1.293, 23.659], [8.956, 4.418, 15.827], [6.158, 4.792, 23.657], [5.397, 10.071, 17.71], [10.243, 3.029, 17.75], [6.493, 5.929, 11.437], [3.185, 2.167, 13.157], [4.789, 2.578, 17.515], [2.57, 9.663, 15.693], [4.841, 1.111, 13.646], [10.071, 10.275, 14.495], [2.052, 0.786, 15.023], [0.987, 4.733, 16.369], [9.93, 8.656, 15.355], [5.888, 4.656, 16.409], [1.121, 8.474, 16.152], [7.164, 8.187, 14.118], [6.618, 4.8, 18.15], [0.244, 0.586, 16.841], [2.845, 6.756, 12.881], [1.541, 6.948, 11.661], [4.178, 3.677, 14.883], [4.996, 5.892, 14.821], [10.26, 4.732, 19.685], [0.352, 9.621, 19.021]]}, "structure_after_r2SCAN": {"cell_angstrom": [10.5, 10.5, 29.0], "elements": "O Si O Si O O O O O O Si O Si O O O O Si O Si O O O Si O O Si O O O O Si Si Si O O Si O Si O O O O O O O Si Si Si O Si O Si Si O Si O O O O Si O Si Si O O O O O O Si O O Hf O O Hf Hf Hf Hf O Hf O O Hf O Hf Hf Hf Hf O Hf O O O Hf O O Hf Hf O O O O O O O O O O O Hf Hf O O O O O Hf O Hf Hf O Hf Hf O O O Hf O O O O O O O Hf O O O O O O O Yb Yb O Ga O O O O Ga O O Yb Ga O O Ga O Yb O O", "tags": "01110011101001001010010001100110000011100011000111010000011110111111101121121222211212222111122112211222212212121121222121121112222112111112121111111111111111111111", "positions_angstrom": [[3.092, 1.121, 7.707], [0.644, 0.655, 14.93], [5.093, 6.154, 10.048], [8.407, 8.647, 10.68], [2.183, 6.984, 5.916], [3.866, 6.94, 7.956], [1.908, 2.436, 9.478], [2.679, 5.205, 10.092], [2.329, 0.469, 12.109], [9.058, 6.115, 8.625], [2.376, 9.691, 11.17], [5.565, 9.463, 7.548], [1.804, 0.98, 8.672], [0.24, 6.057, 10.7], [3.583, 2.873, 5.893], [0.832, 9.074, 6.554], [9.884, 3.408, 10.152], [8.568, 6.41, 7.114], [2.061, 10.21, 9.639], [7.041, 9.083, 8.11], [3.903, 4.361, 8.19], [9.692, 8.323, 9.75], [1.005, 6.893, 8.227], [4.42, 4.039, 6.676], [9.868, 6.897, 6.225], [1.419, 8.41, 11.445], [8.607, 1.005, 11.802], [9.535, 0.22, 5.546], [8.294, 2.97, 8.175], [1.537, 3.504, 11.776], [3.859, 8.936, 11.486], [8.001, 0.454, 6.079], [0.483, 0.132, 6.281], [3.167, 1.306, 6.102], [6.786, 10.088, 5.341], [8.024, 4.979, 6.492], [5.446, 3.012, 15.732], [6.97, 9.874, 14.505], [10.533, 3.366, 15.858], [7.524, 7.674, 7.356], [7.779, 2.079, 5.9], [0.487, 0.898, 7.728], [7.133, 8.938, 9.703], [7.965, 7.438, 11.66], [7.997, 10.326, 7.608], [5.934, 3.531, 6.882], [3.774, 6.914, 6.312], [8.326, 3.083, 9.775], [6.561, 0.83, 14.016], [0.215, 2.217, 14.73], [7.532, 3.424, 6.824], [3.848, 8.561, 14.251], [3.947, 5.738, 9.063], [5.308, 9.598, 5.951], [4.627, 8.132, 5.6], [0.841, 7.464, 6.703], [4.285, 0.281, 5.534], [8.005, 1.612, 10.433], [9.727, 4.108, 12.698], [10.112, 1.598, 12.0], [10.457, 3.149, 11.628], [4.343, 5.45, 5.848], [10.304, 6.842, 9.37], [4.031, 7.949, 12.754], [7.374, 4.177, 10.414], [5.368, 4.534, 18.829], [7.735, 1.466, 13.087], [3.952, 3.085, 11.226], [6.546, 1.806, 15.409], [1.712, 0.873, 5.469], [2.61, 3.509, 10.488], [8.602, 9.885, 11.711], [4.112, 2.78, 21.195], [6.772, 1.024, 17.727], [7.753, 6.244, 17.74], [9.313, 8.026, 23.15], [1.479, 0.966, 18.014], [10.61, 2.775, 22.778], [2.698, 8.028, 21.677], [5.362, 2.776, 22.779], [6.833, 9.776, 21.388], [1.602, 4.657, 17.931], [5.522, 7.278, 12.876], [9.362, 6.275, 21.192], [9.364, 9.919, 19.125], [9.313, 1.028, 23.15], [10.61, 6.275, 22.778], [10.611, 9.775, 22.779], [7.947, 1.026, 21.674], [1.787, 7.961, 17.755], [3.014, 8.039, 19.5], [4.156, 2.719, 19.032], [5.439, 1.027, 19.244], [9.362, 9.774, 21.192], [4.064, 8.028, 23.153], [7.058, 8.176, 17.072], [2.949, 4.552, 19.591], [4.063, 4.532, 23.154], [2.697, 4.529, 21.678], [4.314, 6.258, 19.132], [2.512, 2.759, 17.871], [1.254, 4.526, 23.2], [4.063, 1.029, 23.152], [9.313, 4.527, 23.15], [1.585, 6.278, 21.389], [0.402, 6.561, 17.992], [9.364, 2.776, 21.191], [6.506, 8.025, 23.198], [2.97, 0.867, 19.505], [6.835, 2.775, 21.389], [9.66, 7.013, 13.854], [5.361, 9.775, 22.779], [8.936, 5.21, 13.985], [5.51, 7.804, 18.767], [6.506, 1.025, 23.2], [8.141, 10.03, 17.559], [1.584, 2.776, 21.39], [1.584, 9.778, 21.39], [7.948, 4.526, 21.674], [8.084, 1.068, 19.554], [2.697, 1.027, 21.678], [9.262, 6.183, 19.092], [8.514, 8.065, 19.508], [7.947, 8.026, 21.675], [4.41, 9.709, 18.922], [10.575, 1.169, 19.36], [3.014, 9.745, 17.326], [4.112, 9.777, 21.194], [5.361, 6.275, 22.778], [6.834, 6.275, 21.387], [4.113, 6.279, 21.194], [8.107, 4.526, 19.599], [7.046, 5.436, 13.534], [1.255, 8.026, 23.202], [8.644, 8.117, 15.871], [7.75, 2.852, 17.751], [9.326, 2.808, 19.071], [6.115, 7.298, 15.606], [3.014, 6.208, 17.582], [1.255, 1.025, 23.202], [9.176, 4.209, 15.643], [6.506, 4.525, 23.2], [5.67, 9.832, 17.335], [10.522, 2.694, 17.36], [6.629, 5.821, 11.3], [3.43, 1.981, 12.97], [5.014, 2.365, 17.18], [2.867, 9.524, 15.367], [5.116, 0.94, 13.387], [10.409, 9.992, 14.11], [2.307, 0.687, 14.825], [1.252, 4.43, 15.977], [10.247, 8.374, 14.982], [6.137, 4.459, 16.1], [1.458, 8.239, 15.781], [7.436, 8.03, 13.815], [6.952, 4.56, 17.8], [0.435, 0.28, 16.498], [3.112, 6.558, 12.712], [1.796, 6.612, 11.428], [4.422, 3.495, 14.587], [5.183, 5.754, 14.54], [10.564, 4.462, 19.218], [0.671, 9.322, 18.632]]}, "run_times": ["melt and quench of 2 cells with the learned potential PET-MAD, 64 runs (164 atoms): 2,583 to 5,877 s each on 4 vCPUs (AMD EPYC, Intel Xeon).", "r²SCAN relaxation in VASP, 128 runs (164 atoms): 961 to 6,635 s each on 16 vCPUs (AMD EPYC, Intel Xeon).", "HSE06 single point in VASP, 4 runs (164 atoms): 1,147 to 1,885 s each on 16 vCPUs (AMD EPYC, Intel Xeon)."]}